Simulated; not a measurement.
{"formula": "LuTa3O9", "space_group": "P2_1/m", "property": "surface energy and band edges", "of": {"face": "(1 0 -2)", "termination": "2 O, with 2 O at 0.33 Å and O at 0.70 Å beneath it as cut"}, "method": {"name": "r²SCAN on a slab, with HSE06 for the band edges that are marked so", "program": "dft", "known_error": "In our tests on ten faces, ionisation energies were on average 0.4 eV off in HSE06 and 0.8 in r²SCAN, and up to 1.1 and 1.7 too low (MgO), and seven faces' affinities 0.3 and 0.4 eV off on average, and up to 0.9 and 1.2; the surface energy is untested."}, "notes": ["The band edges are the crystal's own, and leave out the face's states in the gap.", "The cut breaks 8.3 Ta–O (2.02 to 2.03 Å) and 2.1 Lu–O (2.26 Å) bonds per nm², for the two new faces together.", "The slab is bare and stoichiometric. A learned potential (PET-OMat) chose its cut and starting positions, from which r²SCAN relaxed it, with its middle held. A reconstruction may have been missed.", "The values leave out spin–orbit coupling.", "The remaining notes are on the crystal's structure and ground state.", "In a wide-gap oxide of Ti, V, Nb, Ta, Mo or W, the gap in r²SCAN is typically 0 to 15% below the measured edge of absorption, by our tests."], "caution": "The crystal's structure or ground state is in some doubt; see the notes after the results.", "values": {"surface_energy_J_per_m2": 0.95, "ionisation_energy_eV": 7.96, "electron_affinity_eV": 4.03, "ionisation_energy_hse06_eV": 8.72, "electron_affinity_hse06_eV": 3.74, "gap_at_face_eV": 3.15, "filled_surface_states_above_valence_top_eV": 0.79, "tensile_surface_stress_averaged_over_directions_N_per_m": 0.9, "outer_atoms_move_out_from_slab_middle_A": {"O": -0.07}}, "structure": {"cell": {"a": 5.192, "b": 7.406, "c": 8.219, "beta": 92.52}, "sites": [["Lu", "2e", 0.0325, 0.25, 0.4344], ["Ta", "2a", 0, 0, 0], ["Ta", "4f", 0.4715, 0.0079, 0.6968], ["O", "2e", 0.1049, 0.25, 0.9771], ["O", "2e", 0.3269, 0.25, 0.651], ["O", "2e", 0.4158, 0.25, 0.313], ["O", "4f", 0.1443, 0.5673, 0.7829], ["O", "4f", 0.2557, 0.5461, 0.4669], ["O", "4f", 0.3292, 0.5588, 0.1187]], "relaxed_in": "r²SCAN", "starting_structure": "a calculated one from the Materials Project", "slab": {"atoms": 156, "thickness_A": 19.7, "surface_cell": {"a": 7.41, "b": 12.96, "gamma": 90.0}}}, "ground_state": {"method": "r²SCAN", "program": "dft", "energy_above_hull_meV_per_atom": 5, "magnetic_order": "none"}, "notes_on_the_results": {"notes": ["The remaining notes are on the crystal's structure and ground state.", "Learned potentials relaxed some other structures of this formula and put them higher, and DFT didn't calculate them, so one may still be lower."]}, "run_times": {"this_property": ["The learned potential PET-OMat, first guess at the structure, which DFT may not use (26 atoms): 13 s on 4 vCPUs (AMD EPYC).", "The learned potential PET-OMat, screening and relaxations of candidate slabs, 4 runs: from 1.9 min (at most 128 atoms, 1 face) to 16 min (at most 128 atoms, 13 faces) on 16 vCPUs, summing to 34 min.", "r²SCAN relaxation in a fixed cell, 8 runs (cell with vacuum): from 31 s (52 atoms, 12 k-points, 8 steps) to 1.7 min (156 atoms, 6 k-points, 7 steps) on 16 vCPUs (AMD EPYC), summing to 8.1 min.", "r²SCAN single point, 11 runs (cell with vacuum): from 18 s (104 atoms, 2 k-points) to 64 s (156 atoms, 6 k-points) on 16 vCPUs, summing to 5.8 min.", "r²SCAN single point, 4 runs: from 17 s (26 atoms, 36 k-points) to 37 s (52 atoms, 6 k-points, cell with vacuum) on 4 vCPUs (AMD EPYC), summing to 1.7 min.", "r²SCAN single point with band energies, 4 runs (cell with vacuum): from 50 s (78 atoms, 12 k-points, bands at 22 k-points) to 2.4 min (156 atoms, 6 k-points, bands at 14 k-points) on 16 vCPUs (AMD EPYC), summing to 6.5 min.", "r²SCAN single point with band energies, 2 runs (26 atoms, bands at 1 k-point): 18 s (16 k-points) and 19 s (24 k-points) on 4 vCPUs (AMD EPYC).", "HSE06 single point with band energies (26 atoms, 16 k-points, bands at 6 k-points): 38 s on 16 vCPUs (AMD EPYC).", "HSE06 single point, 4 runs (cell with vacuum): from 86 s (52 atoms, 6 k-points) to 2.7 min (78 atoms, 4 k-points) on 16 vCPUs (AMD EPYC), summing to 8.0 min.", "Together these used 17 vCPU-hours.", "These runs were for 4 cuts of its faces together."]}}